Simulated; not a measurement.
{"formula": "TiSnGeO6", "space_group": "P-31c", "property": "lattice thermal conductivity", "of": {"temperature_K": 300}, "method": {"name": "the phonons' Boltzmann equation with three-phonon, four-phonon and isotope scattering, and wave-like tunnelling between branches, on forces from r²SCAN", "program": "The DFT code, phono3py 4.13 and FourPhonon 1.3, with our own scripts for the force constants", "known_error": "In our test of r²SCAN near 300 K on 44 crystals that are bonded in three dimensions, it lay typically 13% above single crystals' measured values and 50% above polycrystals', and one in ten was off by a factor of 2."}, "notes": ["The conductivity is a mean over directions, for the perfect lattice as it is at 0 K, whether or not that survives to this temperature.", "The force constants were fitted to the forces in 78 randomly displaced supercells, with Born charges found by perturbation theory with r²SCAN.", "The strongest bonds set the cubic forces' share, which says little of a loosely held atom.", "The carriers' medians are weighted by the heat that each mode carries, and that of the free path needn't be the product of the other two. These medians follow whichever modes still carry the heat, so more scattering can raise them.", "Branches are counted from the lowest at each wavevector.", "The phonons' mesh has 405 wavevectors, and a listed mode's share of the heat is that of all its equivalent wavevectors together. The modes nearest Γ also stand for the longer waves that the mesh misses, so their shares, and those of the lowest frequencies, depend on the mesh.", "Tunnelling between branches is in the conductivity, and is left out of the shares of the heat and of the medians.", "The crystal is taken as perfectly ordered, and any mixing of its elements on one kind of site, as in a solid solution, would usually lower the conductivity, and greatly if their masses differ widely.", "Wavevectors q are in the reciprocal axes of the conventional cell.", "The values leave out spin–orbit coupling.", "The remaining notes are on the crystal's structure and ground state.", "The gap in r²SCAN is typically 20 to 30% too narrow, by our tests."], "values": {"conductivity_W_per_m_K": 16, "conductivity_by_axis_W_per_m_K": {"a": 15, "b": 15, "c": 17}, "isotopically_pure_conductivity_W_per_m_K": 16, "conductivity_in_100_nm_grains_W_per_m_K": 8.3, "conductivity_by_axis_within_one_100_nm_grain_W_per_m_K": {"a": 8.1, "b": 8.1, "c": 8.8}, "frequency_below_which_heat_is_carried_in_100_nm_grains_cm-1": {"50%": 113, "90%": 273}, "percent_of_heat_by_the_lowest_three_branches_in_100_nm_grains": 57, "lattice_thermal_diffusivity_mm2_per_s": 5.5, "isochoric_heat_capacity_MJ_per_m3_K": 2.85, "heat_carriers": {"median_free_path_nm": 89, "median_speed_km_per_s": 4.1, "median_lifetime_ps": 15, "percent_of_heat_capacity_that_carries_half_the_heat": 0.54}, "frequency_below_which_heat_is_carried_cm-1": {"50%": 78, "90%": 213}, "percent_of_heat_by_frequency_cm-1": {"0 to 50": 19, "50 to 100": 46, "100 to 150": 17, "150 to 200": 6, "200 to 250": 5, "250 to 300": 3, "over 300": 4}, "percent_of_heat_by_branch": {"1": 27, "2": 18, "3": 29, "4": 4, "5": 3, "6": 1, "7 to 54": 18}, "modes_that_carry_the_most_heat": [{"branch": 3, "at": "q = (1/9, 0, 0)", "equivalent_wavevectors": 6, "frequency_cm-1": 70, "speed_km_per_s": 7.9, "lifetime_ps": 41, "percent_of_heat": 10.3}, {"branch": 1, "at": "q = (1/9, 0, 1/5)", "equivalent_wavevectors": 12, "frequency_cm-1": 45, "speed_km_per_s": 3.8, "lifetime_ps": 85, "percent_of_heat": 8.4}, {"branch": 3, "at": "q = (0, 0, 1/5)", "equivalent_wavevectors": 2, "frequency_cm-1": 54, "speed_km_per_s": 7.0, "lifetime_ps": 110, "percent_of_heat": 7.0}, {"branch": 3, "at": "q = (1/9, 0, 1/5)", "equivalent_wavevectors": 12, "frequency_cm-1": 91, "speed_km_per_s": 7.5, "lifetime_ps": 15, "percent_of_heat": 5.7}, {"branch": 1, "at": "q = (1/9, 0, 0)", "equivalent_wavevectors": 6, "frequency_cm-1": 37, "speed_km_per_s": 4.2, "lifetime_ps": 70, "percent_of_heat": 4.9}, {"branch": 2, "at": "q = (1/9, 0, 1/5)", "equivalent_wavevectors": 12, "frequency_cm-1": 51, "speed_km_per_s": 4.5, "lifetime_ps": 28, "percent_of_heat": 3.8}, {"branch": 2, "at": "q = (1/9, 0, 0)", "equivalent_wavevectors": 6, "frequency_cm-1": 41, "speed_km_per_s": 4.7, "lifetime_ps": 34, "percent_of_heat": 3.0}, {"branch": 1, "at": "q = (1/9, 0, 2/5)", "equivalent_wavevectors": 12, "frequency_cm-1": 68, "speed_km_per_s": 3.7, "lifetime_ps": 29, "percent_of_heat": 2.1}], "heat_capacity_weighted_anharmonic_linewidth_percent_of_frequency": 1.5, "cubic_forces_at_classical_thermal_displacements_percent_of_harmonic": 13, "four_phonon_percent_of_heat_carrying_phonons_scattering": 3, "tunnelling_percent_of_conductivity": 4}, "structure": {"cell": {"a": 4.95, "c": 8.871}, "sites": [["Ti", "2c", "1/3", "2/3", 0.25], ["Sn", "2b", 0, 0, 0], ["Ge", "2d", "2/3", "1/3", 0.25], ["O", "12i", 0.0093, 0.3528, 0.6331]], "relaxed_in": "r²SCAN", "starting_structure": "a calculated one from the Alexandria database"}, "ground_state": {"method": "r²SCAN", "program": "dft", "energy_above_hull_meV_per_atom": 63, "magnetic_order": "none"}, "notes_on_the_results": {"notes": ["The conductivity would be 3% higher without four-phonon scattering, and 1% higher in the relaxation-time approximation.", "Our own correction for the longest sound waves, which phono3py's mesh samples poorly, gives 18% of the conductivity.", "The grains' walls are taken to scatter every phonon. The conductivity in grains includes 0.61 W/(m K) of tunnelling, which was calculated again with the walls' scattering added to the modes' widths. The values by axis within one grain include tunnelling.", "Tunnelling isn't calculated again for the mean values without four-phonon scattering and with one isotope of each element, but is held at 0.61 W/(m K).", "By the fitted force constants, the lowest optical mode at Γ is 135 cm⁻¹, moving the atoms mostly along c, with 48% of its kinetic energy on Ge and 37% on Ti; and the lowest mode of the waves that double the cell, at A, is 85 cm⁻¹, moving the atoms mostly perpendicular to c, with 38% of its kinetic energy on Sn, 26% on O, 22% on Ge and 15% on Ti. A mode can be low because its atoms are heavy, so these shares needn't show which atom is held most loosely.", "A separate calculation of its harmonic spectrum, by frozen waves, found no imaginary mode at its own wavevectors."]}, "run_times": {"this_property": ["Drawing of randomly displaced supercells: 2 s on 4 vCPUs (AMD EPYC).", "r²SCAN single point, 66 runs: from 6 s (72 atoms, 6 k-points) to 21 s (90 atoms, 2×2×2 k-mesh) on 16 vCPUs, summing to 13 min.", "r²SCAN single point, 16 runs (54 atoms): from 18 s (6 k-points) to 36 s (2×2×2 k-mesh) on 4 vCPUs (Intel Xeon), summing to 6.9 min.", "r²SCAN DFPT permittivity and Born charges with their ground state (18 atoms, 75 k-points, further k-points of its own for the field's response): 11 s on 16 vCPUs (Intel Xeon).", "phono3py and FourPhonon, phonon Boltzmann transport with three-phonon scattering and randomly sampled four-phonon processes, after a fit of force constants to given forces (18 atoms, 405 three-phonon q-points): 4.0 min on 16 vCPUs (AMD EPYC).", "Together these used 5.0 vCPU-hours."]}}